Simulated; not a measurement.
{"formula": "Nb3Rh2Au", "space_group": "P4/mmm", "property": "electric field gradients and quadrupole couplings", "method": {"name": "r²SCAN", "program": "dft", "known_error": "These runs use's own PAW data, which differ from the ground state's."}, "notes": ["The gradients are for atoms at rest. Vzz is the tensor's principal value of largest size. A coupling is the size of eQVzz/h, for the isotope's tabulated quadrupole moment Q (Stone, IAEA, INDC(NDS)-0833, 2021). A site's number counts its element's sites in the structure's order.", "Spin–orbit coupling is left out, which can move the gradients at and beside Au. In our tests it moved some heavy elements' by next to nothing, and Bi's in Bi₂Se₃ by over half."], "caution": "Some of these results are doubtful; see the notes after them.", "structure": {"cell": {"a": 2.841, "c": 12.042}, "sites": [["Nb", "1a", 0, 0, 0], ["Nb", "2g", 0, 0, 0.3193], ["Rh", "2h", 0.5, 0.5, 0.1619], ["Au", "1d", 0.5, 0.5, 0.5]], "relaxed_in": "r²SCAN", "starting_structure": "a calculated one from the Alexandria database"}, "values": {"sites": {"Nb1": {"Vzz_1e21_V_per_m2": -2.6, "asymmetry": 0.0, "isotope": "93Nb", "quadrupole_coupling_size_MHz": 20.1, "highest_NQR_line_MHz": 3.35}, "Nb2": {"Vzz_1e21_V_per_m2": 1.24, "asymmetry": 0.0, "isotope": "93Nb", "quadrupole_coupling_size_MHz": 9.59, "highest_NQR_line_MHz": 1.6}, "Rh": {"Vzz_1e21_V_per_m2": 1.82, "asymmetry": 0.0}, "Au": {"Vzz_1e21_V_per_m2": -19.6, "asymmetry": 0.0, "Vzz_axis": "along c", "isotope": "197Au", "quadrupole_coupling_size_MHz": 259, "highest_NQR_line_MHz": 129}}}, "ground_state": {"method": "r²SCAN", "program": "dft", "energy_above_hull_meV_per_atom": 13, "magnetic_order": "none"}, "notes_on_the_results": {"notes": ["By Löwdin's projections in the DFT code, Au's d orbitals hold 9.55 electrons, and dxy + dx²−y² − (dxz + dyz)/2 − dz² is +0.04, with z along the axis of Vzz. These counts move charge from anions to cations, so they compare only between sites with like neighbours, and to about 0.03 electron. A positive imbalance makes Vzz more positive, but uneven p orbitals, which aren't counted, often outweigh it.", "The gradient at Au is less sure than the known error says. Those of linear gold(I) were 11 to 38% too small, and those of square-planar gold(III) up to 1.9 mm/s off, most of all where the measured one is near zero.", "At Nb1, Nb2 and Rh, a coarser mesh of k-points may change the gradient by up to a quarter, or by 0.04 × 10²¹ V/m² where it is small."]}, "run_times": {"this_property": ["r²SCAN single point with electric field gradients (6 atoms, 4,000 k-points): 85 s on 4 vCPUs (Intel Xeon).", "r²SCAN single point with electric field gradients on a coarser k-mesh as a check (6 atoms, 1,936 k-points): 40 s on 4 vCPUs (Intel Xeon).", "r²SCAN single point (6 atoms, 864 k-points): 17 s on 4 vCPUs (AMD EPYC).", "Together these used 9.5 vCPU-minutes."]}}